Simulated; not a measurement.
{"formula": "Tl3NpF7", "space_group": "Cm", "property": "relaxed structure and formation energy", "method": {"name": "r²SCAN", "program": "dft", "known_error": "On compounds of Pa to Cm in our tests, with or without rVV10, it missed over 50 measured formation enthalpies by 0.07 to 0.08 eV per atom and 147 volumes by 2.2% on average."}, "notes": ["A learned potential took the relaxation's first steps, and DFT finished it. No distortion of lower symmetry was looked for, except any that an order of spins or orbitals brings, so the crystal may be unstable against one.", "The values with spin–orbit coupling rest on a further run, with no atom moved and the spins started along c. All the others leave it out. With Pa to Cm we haven't tested the coupling's effect on the formation energy against measurement, and it can differ much between functionals and between programs.", "The hull is built from a list of measured and predicted phases of these elements, in the same method. Most of those were relaxed by a learned potential and then loosely by DFT, which in a few left the potential's cell as it was.", "In our tests the cohesive energies of Th to Cm missed by up to 1 eV per atom.", "Without spin–orbit coupling, which lowers free atoms of Tl, Pb, Bi and Po, the cohesive energy is too high.", "A label such as Tl1 counts that element's sites, in the structure's order.", "The formation energy is relative to hcp Tl, α-Np and F₂ molecules.", "Our list of phases has no other structure of this formula, so none was compared.", "A partly filled 5f shell has several states in r²SCAN, and a calculation can end in one that is up to 0.1 eV per atom above the lowest, with another gap and another ranking of the magnetic orders.", "The moments on neptunium are the spins alone, without the orbital moment, which opposes the spin and is usually as large or larger. The real moments on neptunium, and their order, may be quite different, or they may vanish.", "Neptunium has no stable isotope, so this crystal is radioactive.", "Its gap is called direct or indirect in the zone of the magnetic cell, which is twice as large as the crystal's primitive cell and folds its bands. r²SCAN puts the filled 5f levels of neptunium too high and the empty ones too low, so the real gap may be much wider than r²SCAN's, as it was by 1.5 to 2 eV in our tests of three dioxides.", "With spin–orbit coupling a gap in r²SCAN is usually too narrow, so it needn't be nearer the real one than the gap without.", "r²SCAN can choose the wrong magnetic order, or give one to a crystal that really has none."], "values": {"formation_energy_eV_per_atom": -2.884, "energy_above_hull_meV_per_atom": 2, "cohesive_energy_eV_per_atom": 4.41, "band_gap_eV": 1.93, "gap_is_direct": true, "least_direct_gap_eV": 1.93, "density_g_per_cm3": 7.3, "volume_Å3_per_atom": 20.33, "magnetic_order": "antiferromagnetic", "kind_of_order_is_decided_in_this_method": true, "net_moment_μB_per_formula_unit": 0.0, "formation_energy_with_spin_orbit_eV_per_atom": -2.831, "band_gap_with_spin_orbit_eV": 1.78, "dimensions_of_bonding": 3, "is_polar": true, "nearest_neighbours_Å": {"Np–F": 2.18, "Tl–F": 2.5}, "neighbours": {"Tl1": "7 F at 2.50 to 3.00 Å", "Tl2": "7 F at 2.71 to 3.05 Å", "Np": "7 F at 2.18 to 2.35 Å", "F1, F2, F3 and F4": "1 Np at 2.22 to 2.35 Å and 3 Tl at 2.50 to 3.00 Å", "F5": "1 Np at 2.18 Å and 3 Tl (1 at 2.90, 1 at 2.98 and 1 at 3.05 Å)"}, "shortest_distances_of_other_pairs_Å": {"Tl–Tl": 3.93}, "lowest_mixture_of_other_formulas": [{"formula": "Tl2NpF6", "space_group": "Cmcm", "share_of_atoms": 0.818, "formation_energy_eV_per_atom": -3.109, "structure_is_from": "the Materials Project"}, {"formula": "TlF", "space_group": "Pbcm", "share_of_atoms": 0.182, "formation_energy_eV_per_atom": -1.882, "structure_is_from": "the Materials Project"}], "energy_above_that_mixture_meV_per_atom": 2}, "structure": {"cell": {"a": 8.567, "b": 8.421, "c": 7.054, "beta": 118.47}, "sites": [["Tl", "2a", 0, 0, 0], ["Tl", "4b", -0.0047, 0.2455, 0.5238], ["Np", "2a", 0.5435, 0, 0.0602], ["F", "2a", 0.398, 0, 0.2494], ["F", "2a", 0.635, 0, 0.8135], ["F", "2a", 0.8552, 0, 0.2358], ["F", "4b", 0.1388, 0.2759, 0.2573], ["F", "4b", 0.359, 0.1754, 0.841]], "relaxed_in": "r²SCAN", "before_relaxation": {"source": "a calculated one from the Alexandria database", "space_group": "Cm", "cell": {"a": 8.946, "b": 8.666, "c": 7.289, "beta": 121.52}, "sites": [["Tl", "2a", 0, 0, 0], ["Tl", "4b", 0.0025, 0.2534, 0.4985], ["Np", "2a", 0.5482, 0, 0.0372], ["F", "2a", 0.3957, 0, 0.1991], ["F", "2a", 0.6441, 0, 0.8092], ["F", "2a", 0.8622, 0, 0.2386], ["F", "4b", 0.1438, 0.2825, 0.2393], ["F", "4b", 0.3694, 0.1724, 0.8077]]}}, "notes_on_the_results": {"notes": ["Through its 7 F, each Tl shares edges with 6 Tl and 3 Np, and corners with 2 Tl and 1 Np. Through its 7 F, Np shares edges with 9 Tl, and corners with 3 Tl.", "The relaxed crystal is itself among the listed phases, one from Alexandria."]}, "run_times": {"relaxation_and_ground_state": ["The learned potential PET-OMat, first guess at the structure, which DFT may not use (11 atoms): 20 s on 4 vCPUs (Intel Xeon).", "r²SCAN single point, 9 runs: from 27 s (11 atoms, 48 k-points, spin-polarised, light settings) to 2.5 min (22 atoms, 24 k-points, spin-polarised, light settings) on 4 vCPUs (Intel Xeon), summing to 10 min.", "r²SCAN single point, 2 runs (22 atoms, 24 k-points, spin-polarised, light settings): 1.9 to 2.1 min each on 16 vCPUs (Intel Xeon).", "r²SCAN relaxation, 6 runs (spin-polarised): from 88 s (11 atoms, 175 k-points, 2 steps) to 8.5 min (22 atoms, 128 k-points, 2 steps) on 16 vCPUs, summing to 28 min.", "r²SCAN single point with band energies, 3 runs (22 atoms, spin-polarised): from 2.4 min (16 k-points, bands at 11 k-points) to 17 min (128 k-points, bands at 117 k-points) on 16 vCPUs, summing to 26 min.", "r²SCAN+SOC single point with band energies, 2 runs (22 atoms, 16 k-points): 3.4 min (bands at 11 k-points) and 44 min (with a search for the band edges over many further k-points) on 16 vCPUs (AMD EPYC).", "Together these used 29 vCPU-hours."]}}